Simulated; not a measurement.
{"formula": "YScAu6", "space_group": "Pmm2", "property": "relaxed structure and formation energy", "method": {"name": "r²SCAN", "program": "dft", "known_error": "On alloys and other crystals with few anions or none in our tests, it missed measured formation enthalpies by 0.05 eV per atom and volumes by 1.5% on average. Its competing phases and elements may have used any of our builds. Put on one zero, their energies agreed within 0.13 meV per atom in nine of ten, but about one magnetic run in fifty ended in another state."}, "notes": ["A learned potential took the relaxation's first steps, and DFT finished it. No distortion of lower symmetry was looked for, except any that an order of spins or orbitals brings, so the crystal may be unstable against one.", "The values with spin–orbit coupling rest on a further run, with no atom moved. All the others leave it out.", "The hull is built from a list of measured and predicted phases of these elements, in the same method. Most of those were relaxed by a learned potential and then loosely by DFT, which in a few left the potential's cell as it was.", "In our tests the cohesive energies of 22 transition metals missed by 0.4 eV per atom on average, and a compound carries its elements' errors in proportion.", "The states at the Fermi level are averaged over about 0.1 eV.", "A label such as Au1 counts that element's sites, in the structure's order.", "The formation energy is relative to hcp Y (ferromagnetic in r²SCAN, unlike the real metal; the moments lower that metal by about 40 meV per Y atom), hcp Sc (ferromagnetic in r²SCAN, unlike the real metal; the moments lower that metal by about 40 meV per Sc atom) and fcc Au.", "Our list of phases has no other structure of this formula, so none was compared."], "structure": {"cell": {"a": 4.92, "b": 6.085, "c": 5.051}, "sites": [["Y", "1a", 0, 0, 0], ["Sc", "1d", 0.5, 0.5, 0.3133], ["Au", "1b", 0, 0.5, 0.0024], ["Au", "1c", 0.5, 0, 0.3328], ["Au", "2g", 0, 0.2637, 0.4958], ["Au", "2h", 0.5, 0.2559, 0.8218]], "relaxed_in": "r²SCAN", "before_relaxation": {"source": "a calculated one from the Open Quantum Materials Database", "space_group": "Pmm2", "cell": {"a": 4.964, "b": 6.101, "c": 5.088}, "sites": [["Y", "1a", 0, 0, 0], ["Sc", "1d", 0.5, 0.5, 0.3127], ["Au", "1b", 0, 0.5, 0.0035], ["Au", "1c", 0.5, 0, 0.3314], ["Au", "2g", 0, 0.2627, 0.4962], ["Au", "2h", 0.5, 0.256, 0.8219]]}}, "values": {"formation_energy_eV_per_atom": -0.712, "energy_above_hull_meV_per_atom": 13, "cohesive_energy_eV_per_atom": 4.3, "band_gap_eV": 0.0, "states_at_fermi_level_per_eV_per_atom": 0.37, "unenhanced_sommerfeld_coefficient_mJ_per_K2_per_mol_of_atoms": 0.86, "density_g_per_cm3": 14.45, "volume_Å3_per_atom": 18.9, "magnetic_order": "none", "formation_energy_with_spin_orbit_eV_per_atom": -0.72, "band_gap_with_spin_orbit_eV": 0.0, "states_at_fermi_level_with_spin_orbit_per_eV_per_atom": 0.38, "dimensions_of_bonding": 3, "is_polar": true, "nearest_neighbours_Å": {"Au–Au": 2.88, "Sc–Au": 2.89, "Y–Au": 2.97}, "neighbours": {"Y": "12 Au at 2.97 to 3.05 Å [anticuboctahedron]", "Sc": "12 Au at 2.89 to 3.04 Å [anticuboctahedron]", "Au1": "8 Au (2 at 2.88, 2 at 2.93 and 4 at 3.02 Å), 2 Sc at 2.92 Å and 2 Y at 3.04 Å [anticuboctahedron]", "Au2": "8 Au (2 at 2.92, 2 at 3.01 and 4 at 3.05 Å), 2 Y at 2.98 Å and 2 Sc at 3.04 Å [anticuboctahedron]", "Au3": "8 Au at 2.88 to 3.21 Å, 2 Y at 2.97 and 3.01 Å and 2 Sc at 2.99 Å [anticuboctahedron]", "Au4": "2 Sc at 2.89 and 2.97 Å, 8 Au at 2.92 to 3.11 Å and 2 Y at 3.05 Å [anticuboctahedron]"}, "lowest_mixture_of_other_formulas": [{"formula": "YAu3", "space_group": "Pmmn", "share_of_atoms": 0.5, "formation_energy_eV_per_atom": -0.759, "structure_is_from": "the Materials Project"}, {"formula": "ScAu4", "space_group": "I4/m", "share_of_atoms": 0.312, "formation_energy_eV_per_atom": -0.582, "structure_is_from": "the Materials Project"}, {"formula": "ScAu2", "space_group": "I4/mmm", "share_of_atoms": 0.188, "formation_energy_eV_per_atom": -0.874, "structure_is_from": "the Materials Project"}], "energy_above_that_mixture_meV_per_atom": 13}, "notes_on_the_results": {"notes": ["The relaxed crystal is itself among the listed phases, one from OQMD.", "No lower state came from starting with parallel or opposed spins."]}, "run_times": {"relaxation_and_ground_state": ["The learned potential PET-MAD, first guess at the structure, which DFT may not use (8 atoms): 23 s on 4 vCPUs (AMD EPYC).", "r²SCAN single point, 8 runs (8 atoms): from 14 s (200 k-points, light settings) to 34 s (588 k-points) on 4 vCPUs (AMD EPYC), summing to 2.7 min.", "r²SCAN single point, 4 runs (16 atoms, spin-polarised, light settings): from 15 s (108 k-points) to 19 s (5×5×5 k-mesh) on 16 vCPUs (AMD EPYC), summing to 67 s.", "r²SCAN relaxation, 2 runs (8 atoms): 11 s (240 k-points, 5 steps) and 17 s (588 k-points, 4 steps) on 16 vCPUs (AMD EPYC).", "r²SCAN single point with band energies (8 atoms, 300 k-points, bands at 270 k-points): 16 s on 16 vCPUs (AMD EPYC).", "r²SCAN single point with density of states (8 atoms, 128 k-points, 1,024-point k-mesh for the density of states): 33 s on 4 vCPUs (AMD EPYC).", "r²SCAN+SOC single point with density of states (8 atoms, 128 k-points, 1,024-point k-mesh for the density of states): 36 s on 16 vCPUs (AMD EPYC).", "Together these used 54 vCPU-minutes."]}}